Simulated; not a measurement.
{"formula": "La2AuZnGe2", "space_group": "Pmm2", "property": "relaxed structure and formation energy", "method": {"name": "r²SCAN", "program": "our DFT code", "known_error": "On alloys and other crystals with few anions or none in our tests, it missed measured formation enthalpies by 0.05 eV per atom and volumes by 1.5% on average. Its competing phases and elements may have used any of our builds. Put on one zero, their energies agreed within 0.13 meV per atom in nine of ten, but about one magnetic run in fifty ended in another state."}, "notes": ["A learned potential took the relaxation's first steps, and DFT finished it. No distortion of lower symmetry was looked for, except any that an order of spins or orbitals brings, so the crystal may be unstable against one.", "The values with spin–orbit coupling rest on a further run, with no atom moved and the spins started along c. All the others leave it out. In our tests on six compounds, our DFT code and VASP differed by 0.01 eV per atom on average in the coupling's effect on the formation energy.", "The hull is built from a list of measured and predicted phases of these elements, in the same method. Most of those were relaxed by a learned potential and then loosely by DFT, which in a few left the potential's cell as it was.", "In our tests the cohesive energies of 22 transition metals missed by 0.4 eV per atom on average, and a compound carries its elements' errors in proportion.", "The states at the Fermi level are averaged over about 0.1 eV.", "A label such as La1 counts that element's sites, in the structure's order.", "The formation energy is relative to double hcp La, fcc Au, hcp Zn and diamond Ge.", "Our list of phases has no other structure of this formula, so none was compared."], "caution": "Some of these results are doubtful; see the notes after them.", "values": {"formation_energy_eV_per_atom": -0.864, "energy_above_hull_meV_per_atom": 25, "cohesive_energy_eV_per_atom": 4.28, "band_gap_eV": 0.0, "states_at_fermi_level_per_eV_per_atom": 0.53, "unenhanced_sommerfeld_coefficient_mJ_per_K2_per_mol_of_atoms": 1.25, "density_g_per_cm3": 7.99, "volume_Å3_per_atom": 23.73, "magnetic_order": "ferromagnetic", "kind_of_order_is_decided_in_this_method": false, "net_moment_μB_per_formula_unit": 0.29, "formation_energy_with_spin_orbit_eV_per_atom": -0.878, "band_gap_with_spin_orbit_eV": 0.0, "dimensions_of_bonding": 3, "is_polar": true, "nearest_neighbours_Å": {"Zn–Ge": 2.45, "Au–Ge": 2.56, "La–Ge": 3.28, "La–Au": 3.3}, "neighbours": {"La1": "6 Ge (4 at 3.28 and 2 at 3.29 Å), 2 Au at 3.32 Å and 4 Zn at 3.33 Å", "La2": "4 Au at 3.30 Å, 2 Zn at 3.35 Å and 6 Ge (2 at 3.35 and 4 at 3.36 Å)", "Au": "3 Ge at 2.56 Å and 6 La (4 at 3.30 and 2 at 3.32 Å)", "Zn": "3 Ge (1 at 2.45 and 2 at 2.48 Å) and 6 La (4 at 3.33 and 2 at 3.35 Å)", "Ge1": "2 Zn at 2.48 Å, 1 Au at 2.56 Å and 6 La (2 at 3.29 and 4 at 3.36 Å)", "Ge2": "1 Zn at 2.45 Å, 2 Au at 2.56 Å and 6 La (4 at 3.28 and 2 at 3.35 Å)"}, "lowest_mixture_of_other_formulas": [{"formula": "LaAuGe", "space_group": "P6_3mc", "share_of_atoms": 0.5, "formation_energy_eV_per_atom": -0.977, "structure_is_from": "the Materials Project"}, {"formula": "LaZnGe", "space_group": "P6_3/mmc", "share_of_atoms": 0.5, "formation_energy_eV_per_atom": -0.802, "structure_is_by_analogy": true}], "energy_above_that_mixture_meV_per_atom": 25}, "structure": {"cell": {"a": 4.333, "b": 4.35, "c": 7.554}, "sites": [["La", "1a", 0, 0, 0], ["La", "1b", 0, 0.5, 0.4914], ["Au", "1c", 0.5, 0, 0.3329], ["Zn", "1d", 0.5, 0.5, 0.8289], ["Ge", "1c", 0.5, 0, 0.6722], ["Ge", "1d", 0.5, 0.5, 0.1537]], "relaxed_in": "r²SCAN", "before_relaxation": {"source": "a calculated one, made by putting other elements into a structure from the Materials Project or the Crystallography Open Database and relaxing it with the learned potential PET-OMat", "space_group": "Pmm2", "cell": {"a": 4.31, "b": 4.384, "c": 7.603}, "sites": [["La", "1a", 0, 0, 0], ["La", "1b", 0, 0.5, 0.4957], ["Au", "1c", 0.5, 0, 0.3344], ["Zn", "1d", 0.5, 0.5, 0.8318], ["Ge", "1c", 0.5, 0, 0.6732], ["Ge", "1d", 0.5, 0.5, 0.1573]]}}, "notes_on_the_results": {"notes": ["The magnetic order is undecided, since the lowest states are too close to rank with confidence. DFT often gives a metal weak moments that the real one lacks, so this one's may not be real.", "Its states at the Fermi level have no value with spin–orbit coupling, since the ground state and the further runs with it and without it don't all have the same net moment, which may or may not be the coupling's doing."]}, "run_times": {"relaxation_and_ground_state": ["The learned potential PET-MAD, first guess at the structure, which DFT may not use (6 atoms): 12 s on 4 vCPUs (AMD EPYC).", "Our DFT code, r²SCAN single point, 10 runs: from 11 s (6 atoms, 216 k-points, light settings) to 89 s (6 atoms, 630 k-points, spin-polarised) on 4 vCPUs (AMD EPYC), summing to 6.4 min.", "Our DFT code, r²SCAN single point, 2 runs (12 atoms, 108 k-points, spin-polarised, light settings): 35 to 42 s each on 16 vCPUs (AMD EPYC).", "Our DFT code, r²SCAN relaxation (6 atoms, 280 k-points, spin-polarised, 5 steps): 19 s on 16 vCPUs (AMD EPYC).", "Our DFT code, r²SCAN single point with band energies (6 atoms, 630 k-points, bands at 282 k-points, spin-polarised): 36 s on 16 vCPUs (AMD EPYC).", "Our DFT code, r²SCAN single point with density of states (6 atoms, 128 k-points, 1,024-point k-mesh for the density of states, spin-polarised): 21 s on 16 vCPUs (AMD EPYC).", "Our DFT code, r²SCAN+SOC single point with density of states (6 atoms, 128 k-points, 1,024-point k-mesh for the density of states): 45 s on 16 vCPUs (AMD EPYC).", "Together these used 79 vCPU-minutes."]}}